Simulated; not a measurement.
{"formula": "BaMgSi", "space_group": "Pnma", "property": "Seebeck coefficient against doping and temperature", "of": {"carriers": "electrons"}, "method": {"name": "Boltzmann equation at a constant relaxation time, on HSE06's bands with spin–orbit coupling, as our own script fitted them to its levels and r²SCAN's", "program": "The DFT code and BoltzTraP2 26.3.1", "known_error": "In our tests on 16 doped crystals with gaps under 1 eV in r²SCAN, it missed 66 measured coefficients by 20 μV/K in the median, and nine in ten by under 70. Our checks add no k-points between the lines that a note describes, so a value can occasionally be off by several times what they show, above all where many bands cross near an edge, as in a supercell."}, "notes": ["Each mass is that of one parabolic band with as many electrons and the same conductivity or Seebeck coefficient. Those are of the electrons alone, and count the undoped crystal's own among them.", "The values without an axis are for grains of all orientations side by side.", "While one sign of carrier conducts, the coefficient depends on how the relaxation time changes with energy, and not on its length. The second set of values has scattering in proportion to the density of states, which in doped crystals missed measurements by more, nearly always falling short, and sometimes had the wrong sign.", "Doping only moves the Fermi level in the static crystal's bands, which is crude at 10²¹ per cm³. Phonon drag and polarons are left out, and whether the crystal can be so doped or so heated isn't calculated."], "caution": "Some of these results are doubtful; see the notes after them.", "values": {"net_doping_per_cm3": [1e+18, 1e+19, 1e+20, 1e+21], "seebeck_coefficient_microvolt_per_K": {"300 K": [-470, -272, -96, -34], "600 K": [-30, -309, -174, -69], "900 K": [17, -91, -221, -98]}, "seebeck_coefficient_with_scattering_by_density_of_states_microvolt_per_K": {"300 K": [-452, -252, -59, 13], "600 K": [-221, -286, -109, 11], "900 K": [-119, -171, -144, -4]}, "seebeck_coefficient_by_axis_microvolt_per_K": {"a": {"300 K": [-460, -262, -82, -41], "600 K": [43, -284, -165, -80], "900 K": [86, -27, -218, -110]}, "b": {"300 K": [-484, -285, -103, -26], "600 K": [-168, -335, -174, -54], "900 K": [-88, -176, -218, -81]}, "c": {"300 K": [-453, -257, -92, -45], "600 K": [106, -277, -180, -87], "900 K": [106, -6, -230, -118]}}, "conductivity_over_relaxation_time_1e18_per_ohm_m_s": {"300 K": [0.048, 0.5, 6.0, 52], "600 K": [0.26, 0.61, 6.0, 48], "900 K": [1.5, 1.6, 5.8, 44]}, "conductivity_over_relaxation_time_by_axis_1e18_per_ohm_m_s": {"a": {"300 K": [0.036, 0.37, 3.9, 34], "600 K": [0.19, 0.42, 3.8, 32], "900 K": [1.1, 1.1, 3.7, 29]}, "b": {"300 K": [0.07, 0.74, 10, 79], "600 K": [0.34, 0.97, 10, 72], "900 K": [1.9, 2.2, 9.4, 64]}, "c": {"300 K": [0.038, 0.38, 4.0, 43], "600 K": [0.24, 0.45, 4.2, 41], "900 K": [1.4, 1.4, 4.3, 38]}}, "undoped_seebeck_coefficient_microvolt_per_K": {"300 K": 208, "600 K": 71, "900 K": 30}, "undoped_seebeck_coefficient_with_scattering_by_density_of_states_microvolt_per_K": {"300 K": null, "600 K": -158, "900 K": -111}, "undoped_seebeck_coefficient_by_axis_microvolt_per_K": {"a": {"300 K": 248, "600 K": 143, "900 K": 98}, "b": {"300 K": 14, "600 K": -77, "900 K": -76}, "c": {"300 K": 387, "600 K": 201, "900 K": 118}}, "undoped_conductivity_over_relaxation_time_1e18_per_ohm_m_s": {"300 K": 0.0026, "600 K": 0.26, "900 K": 1.5}, "undoped_conductivity_over_relaxation_time_by_axis_1e18_per_ohm_m_s": {"a": {"300 K": 0.002, "600 K": 0.2, "900 K": 1.1}, "b": {"300 K": 0.0029, "600 K": 0.32, "900 K": 1.9}, "c": {"300 K": 0.0027, "600 K": 0.25, "900 K": 1.4}}, "undoped_carriers_of_each_sign_per_cm3": {"300 K": 2.1e+16, "600 K": 2.1e+18, "900 K": 1.3e+19}, "fermi_level_above_the_conduction_band_bottom_eV": {"300 K": [-0.08, -0.02, 0.1, 0.37], "600 K": [-0.15, -0.08, 0.07, 0.35], "900 K": [-0.15, -0.12, 0.03, 0.32]}, "conductivity_mass_in_electron_masses": {"300 K": [0.58, 0.57, 0.47, 0.54], "600 K": [0.5, 0.5, 0.47, 0.58], "900 K": [0.5, 0.5, 0.5, 0.64]}, "seebeck_mass_in_electron_masses": {"300 K": [0.84, 0.81, 0.74, 1.1], "600 K": [0.81, 0.8, 0.82, 1.2], "900 K": [0.88, 0.89, 0.92, 1.2]}, "highest_power_factor_over_relaxation_time_1e10_W_per_m_K2_s": {"300 K": 7.0, "600 K": 24, "900 K": 44}, "doping_at_that_power_factor_per_cm3": {"300 K": 4e+20, "600 K": 5e+20, "900 K": 6e+20}, "seebeck_coefficient_at_that_power_factor_microvolt_per_K": {"300 K": -51, "600 K": -89, "900 K": -121}, "with_a_coefficient_of_at_least_100_microvolt_per_K": {"highest_power_factor_over_relaxation_time_1e10_W_per_m_K2_s": {"300 K": 5.5, "600 K": 24}, "doping_at_that_power_factor_per_cm3": {"300 K": 9e+19, "600 K": 4e+20}, "seebeck_coefficient_at_that_power_factor_microvolt_per_K": {"300 K": -102, "600 K": -101}}, "gap_of_these_bands_eV": 0.37}, "structure": {"cell": {"a": 8.227, "b": 4.787, "c": 8.505}, "sites": [["Ba", "4c", 0.0125, 0.25, 0.18], ["Mg", "4c", 0.1411, 0.25, 0.5672], ["Si", "4c", 0.2989, 0.25, 0.8928]], "relaxed_in": "r²SCAN", "starting_structure": "a calculated one from the Open Quantum Materials Database"}, "ground_state": {"method": "r²SCAN", "program": "dft", "energy_above_hull_meV_per_atom": 53, "magnetic_order": "none"}, "notes_on_the_results": {"notes": ["The bands are r²SCAN's, corrected by a fit to HSE06's own levels at 46 k-points. Near the edges the fit misses a point that is left out of it by about 5 meV, on average.", "The bands have a gap of 0.37 eV, against a gap of 0.27 eV in r²SCAN with spin–orbit coupling. HSE06 was made self-consistent on a thin k-mesh, which can widen a narrow gap by about 0.05 eV.", "Within 0.3 eV of their bottom, the conduction bands have minima at Γ (one valley), at the zone-boundary point k = (0, 0.5, 0) (one valley, shared by 2 bands, 0.25 eV higher) and at the zone-boundary point k = (0.5, 0, 0.5) (one valley, 0.25 eV higher). Here k is in the reciprocal axes of the conventional cell. Valleys with a barrier of under 15 meV between them count as one. Where two bands cross, the interpolation can make the crossing look like a valley.", "The sums count the calculated bands' states within 1.2 eV of the band edges, with BoltzTraP2's limit on the Fermi function's argument (fd._FD_XMAX) set to 60. For the second set, our script finds the mean squared velocity at each energy in bins of 0.005 meV, on up to eight randomly shifted k-meshes.", "BoltzTraP2 interpolated the bands from 949 k-points that symmetry leaves distinct, and misses further points near the edges by about 3 meV. The crystal's lattice planes lie up to 8.5 Å apart, so each k-point near a band edge was put on a line of 16 across the zone, at right angles to those planes. As a check, the sums were repeated with lines of half as many, and with a Fourier series that is smoother from one line to the next, each time with other random shifts. That changes the given tables of Seebeck coefficients and conductivities by 3% or less, with a coefficient's size taken as at least 86 μV/K and at most 500. Any that it changes by over 5%, or doesn't give, is null, as is an axis's coefficient wherever its conductivity is. So is any mass or power factor that rests on one, or itself changes by over 10%, or whose best doping isn't settled.", "The undoped crystal's own electrons and holes change the coefficient by 10 μV/K or more up to 10¹⁹ per cm³ at 600 K and up to 10²⁰ at 900 K, and the second set's often at heavier doping and lower temperature too. Those values, of which some even have their sign reversed, hang on the gap, and on giving electrons and holes the same relaxation time.", "The undoped values hang on the gap, and the coefficient above all on the assumption that electrons and holes have the same relaxation time. At 600 and 900 K the two sets disagree even in its sign, so the bands alone don't settle it. At 300 K they hold only for a perfect crystal, since a real one's defects can outnumber so few carriers.", "The highest power factor is sought among the dopings of 10¹⁷ to 10²¹ per cm³ that give the coefficient the carriers' own sign, and leave the Fermi level within 0.5 eV of the gap. At 300 and 600 K its coefficient is under 100 μV/K in size, so the carriers' own conduction of heat would leave a poor thermoelectric.", "The remaining notes are on the crystal's structure and ground state.", "The crystal lies 53 meV per atom above another structure of this formula, a measured one (COD 9008329) in space group P4/nmm.", "In r²SCAN, a gap as narrow as this crystal's is often half the real one, or less."]}, "run_times": {"this_property": ["r²SCAN+SOC single point with band energies, 8 runs (12 atoms, 54 k-points): from 12 s (bands at 11 k-points) to 36 s (bands at 94 k-points) on 16 vCPUs (AMD EPYC), summing to 3.1 min.", "Gaussian-process model of a hybrid's correction to the bands, 3 runs: 1 to 2 s each on 4 vCPUs (Intel Xeon), summing to 5 s.", "HSE06+SOC single point with band energies, 2 runs (12 atoms, 12 k-points, light settings): 1.9 min (bands at 17 k-points) and 2.2 min (bands at 21 k-points) on 16 vCPUs (AMD EPYC).", "r²SCAN+SOC single point with band energies, 5 runs (12 atoms, 54 k-points): from 73 s to 3.9 min (both of those: bands at 124 k-points) on 16 vCPUs (Intel Xeon), summing to 13 min.", "BoltzTraP2, band interpolation and Boltzmann transport, 3 runs (12 atoms, 10 bands): from 14 s to 30 s (both of those: 949 irreducible k-points) on 4 vCPUs (AMD EPYC), summing to 70 s.", "BoltzTraP2, band interpolation and search for valleys (12 atoms, 10 bands, 332 irreducible k-points): 8 s on 4 vCPUs (AMD EPYC).", "Together these used 5.4 vCPU-hours."]}}